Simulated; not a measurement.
{"formula": "Hf2Pd5Pt", "space_group": "Pbam", "property": "relaxed structure and formation energy", "method": {"name": "r²SCAN", "program": "dft", "known_error": "On alloys and other crystals with few anions or none in our tests, it missed measured formation enthalpies by 0.05 eV per atom and volumes by 1.5% on average. Its competing phases and elements may have used any of our builds. Put on one zero, their energies agreed within 0.13 meV per atom in nine of ten, but about one magnetic run in fifty ended in another state."}, "notes": ["A learned potential took the relaxation's first steps, and DFT finished it. No distortion of lower symmetry was looked for, except any that an order of spins or orbitals brings, so the crystal may be unstable against one.", "The values with spin–orbit coupling rest on a further run, with no atom moved. All the others leave it out.", "The hull is built from a list of measured and predicted phases of these elements, in the same method. Most of those were relaxed by a learned potential and then loosely by DFT, which in a few left the potential's cell as it was.", "In our tests the cohesive energies of 22 transition metals missed by 0.4 eV per atom on average, and a compound carries its elements' errors in proportion.", "The states at the Fermi level are averaged over about 0.1 eV.", "A label such as Pd1 counts that element's sites, in the structure's order.", "The formation energy is relative to hcp Hf, fcc Pd (ferromagnetic in r²SCAN, unlike the real metal; the moments lower that metal by about 10 meV per Pd atom) and fcc Pt.", "Our list of phases has no other structure of this formula, so none was compared."], "values": {"formation_energy_eV_per_atom": -0.926, "energy_above_hull_meV_per_atom": 6, "cohesive_energy_eV_per_atom": 5.79, "band_gap_eV": 0.0, "states_at_fermi_level_per_eV_per_atom": 0.11, "unenhanced_sommerfeld_coefficient_mJ_per_K2_per_mol_of_atoms": 0.27, "density_g_per_cm3": 14.22, "volume_Å3_per_atom": 15.82, "magnetic_order": "none", "formation_energy_with_spin_orbit_eV_per_atom": -0.922, "band_gap_with_spin_orbit_eV": 0.0, "states_at_fermi_level_with_spin_orbit_per_eV_per_atom": 0.11, "dimensions_of_bonding": 3, "is_polar": false, "nearest_neighbours_Å": {"Hf–Pt": 2.8, "Pd–Pd": 2.81}, "neighbours": {"Hf": "2 Pt at 2.80 Å and 10 Pd at 2.82 Å [cuboctahedron]", "Pd1": "6 Pd (4 at 2.81 and 2 at 2.82 Å), 2 Pt at 2.82 Å and 4 Hf at 2.82 Å [cuboctahedron]", "Pd2": "6 Pd at 2.81 Å, 4 Hf at 2.82 Å and 2 Pt at 2.83 Å [cuboctahedron]", "Pd3": "7 Pd (4 at 2.81 and 3 at 2.82 Å), 4 Hf at 2.82 Å and 1 Pt at 2.82 Å [cuboctahedron]", "Pt": "4 Hf at 2.80 Å and 8 Pd (4 at 2.82 and 4 at 2.83 Å) [cuboctahedron]"}, "shortest_distances_of_other_pairs_Å": {"Hf–Hf": 3.94, "Pt–Pt": 3.98}, "lowest_mixture_of_other_formulas": [{"formula": "HfPd3", "space_group": "P6_3/mmc", "share_of_atoms": 0.5, "formation_energy_eV_per_atom": -0.881, "structure_is_from": "the Materials Project"}, {"formula": "HfPd2Pt", "space_group": "P4/mmm", "share_of_atoms": 0.5, "formation_energy_eV_per_atom": -0.983, "structure_is_from": "Alexandria"}], "energy_above_that_mixture_meV_per_atom": 6}, "structure": {"cell": {"a": 5.64, "b": 11.287, "c": 3.977}, "sites": [["Hf", "4g", 0.2458, 0.3758, 0], ["Pd", "2b", 0, 0, 0.5], ["Pd", "4g", 0.2461, 0.1261, 0], ["Pd", "4h", 0.0041, 0.7499, 0.5], ["Pt", "2d", 0, 0.5, 0.5]], "relaxed_in": "r²SCAN", "before_relaxation": {"source": "a calculated one from the Alexandria database", "space_group": "Pbam", "cell": {"a": 5.674, "b": 11.356, "c": 4.015}, "sites": [["Hf", "4g", 0.2456, 0.3759, 0], ["Pd", "2b", 0, 0, 0.5], ["Pd", "4g", 0.2464, 0.126, 0], ["Pd", "4h", 0.0039, 0.7498, 0.5], ["Pt", "2d", 0, 0.5, 0.5]]}}, "notes_on_the_results": {"notes": ["The relaxed crystal is itself among the listed phases, one from Alexandria.", "No lower state came from starting with parallel spins.", "Its electrons could fill whole bands, but these overlap the next by at least 0.83 eV."]}, "run_times": {"relaxation_and_ground_state": ["The learned potential PET-MAD, first guess at the structure, which DFT may not use (16 atoms): 11 s on 4 vCPUs (AMD EPYC).", "r²SCAN single point, 2 runs (16 atoms): 24 s (140 k-points, light settings) and 30 s (32 k-points, spin-polarised) on 4 vCPUs (Intel Xeon).", "r²SCAN single point, 3 runs (16 atoms): from 9 s (140 k-points, spin-polarised, light settings) to 26 s (378 k-points) on 16 vCPUs, summing to 44 s.", "r²SCAN relaxation (16 atoms, 160 k-points, 4 steps): 28 s on 16 vCPUs (Intel Xeon).", "r²SCAN single point with band energies (16 atoms, 180 k-points, bands at 179 k-points): 42 s on 16 vCPUs (Intel Xeon).", "r²SCAN single point with density of states (16 atoms, 72 k-points, 576-point k-mesh for the density of states): 39 s on 16 vCPUs (Intel Xeon).", "r²SCAN+SOC single point with density of states (16 atoms, 72 k-points, 576-point k-mesh for the density of states): 61 s on 16 vCPUs (Intel Xeon).", "Together these used 61 vCPU-minutes."]}}